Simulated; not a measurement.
{"formula": "CuNpI6", "space_group": "C2/m", "property": "a calculation that gave no result", "of": {"calculation": "an absorption spectrum", "settings": {"gap": "HSE06", "wavelength": 589, "thickness": 500}}, "method": {"name": "an absorption spectrum, for the crystal as relaxed in r²SCAN+rVV10", "program": "dft"}, "notes": ["The remaining notes are on the crystal's structure and ground state.", "r²SCAN binds monovalent Cu in halides too weakly against divalent Cu and the metal, by 0.3 to 0.5 eV for each Cu atom in our tests against measurement. So it makes the real CuCl, CuBr and CuI unstable, and halides with less Cu too stable.", "A partly filled 5f shell has several states in r²SCAN, and a calculation can end in one that is up to 0.1 eV per atom above the lowest, with another gap and another ranking of the magnetic orders.", "The ground state's moments on neptunium are the spins alone, without the orbital moments that spin–orbit coupling brings. The real moments on neptunium, and their order, may be quite different, or they may vanish.", "Without a U, the gap in r²SCAN+rVV10 of a compound with moments on an open d shell can be several times too narrow.", "r²SCAN+rVV10 can choose the wrong magnetic order, or give one to a crystal that really has none."], "caution": "The crystal's structure or ground state is in some doubt; see the notes after the results.", "structure": {"cell": {"a": 7.392, "b": 12.157, "c": 7.429, "beta": 112.63}, "sites": [["Cu", "2a", 0, 0, 0], ["Np", "2d", 0, 0.5, 0.5], ["I", "4i", 0.2668, 0, 0.7405], ["I", "8j", 0.2163, 0.162, 0.2263]], "relaxed_in": "r²SCAN+rVV10", "starting_structure": "a guess, made by putting other elements into a known structure and scaling its cell"}, "ground_state": {"method": "r²SCAN+rVV10", "program": "dft", "energy_above_hull_meV_per_atom": 56, "magnetic_order": "antiferromagnetic"}, "notes_on_the_results": {"notes": ["The electrons settled in another state when the spectrum was calculated.", "The remaining notes are on the crystal's structure and ground state.", "The ground state's band edges weren't searched for again with spin–orbit coupling, so its gap with that may be too wide."]}, "run_times": {"this_calculation": ["r²SCAN+rVV10 single point with independent-particle optics (16 atoms, 72 k-points, 128 empty bands, k·p interpolation between the k-points, spin-polarised): 41 min on 32 vCPUs (Intel Xeon)."]}}